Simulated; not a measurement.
{"formula": "Ba3IrO6", "space_group": "Fm-3m", "property": "relaxed structure and formation energy", "method": {"name": "r²SCAN", "program": "dft", "known_error": "On oxides and halides in our tests, it missed measured formation enthalpies by 0.07 eV per atom and volumes by 1% on average. Its competing phases and elements may have used any of our builds. Put on one zero, their energies agreed within 0.13 meV per atom in nine of ten, but about one magnetic run in fifty ended in another state."}, "notes": ["A learned potential took the relaxation's first steps, and DFT finished it. No distortion of lower symmetry was looked for, except any that an order of spins or orbitals brings, so the crystal may be unstable against one.", "The values with spin–orbit coupling rest on a further run, with no atom moved and the spins started along c. All the others leave it out.", "The hull is built from a list of measured and predicted phases of these elements, in the same method. Most of those were relaxed by a learned potential and then loosely by DFT, which in a few left the potential's cell as it was.", "In our tests the cohesive energies of 22 transition metals missed by 0.4 eV per atom on average, and a compound carries its elements' errors in proportion.", "A label such as Ba1 counts that element's sites, in the structure's order.", "The formation energy is relative to bcc Ba, fcc Ir and O₂ molecules.", "Its gap is called direct or indirect in the zone of the magnetic cell, which is twice as large as the crystal's primitive cell and folds its bands.", "The magnetic orders were compared without spin–orbit coupling, which is strong on Ir, and can change which is lowest.", "r²SCAN can choose the wrong magnetic order, or give one to a crystal that really has none."], "caution": "Some of these results are doubtful; see the notes after them.", "values": {"formation_energy_eV_per_atom": -2.179, "energy_above_hull_meV_per_atom": 47, "cohesive_energy_eV_per_atom": 5.21, "band_gap_eV": 0.65, "gap_is_direct": false, "least_direct_gap_eV": 0.79, "density_g_per_cm3": 6.82, "volume_Å3_per_atom": 17.06, "magnetic_order": "antiferromagnetic", "kind_of_order_is_decided_in_this_method": true, "net_moment_μB_per_formula_unit": 0.0, "formation_energy_with_spin_orbit_eV_per_atom": -2.187, "band_gap_with_spin_orbit_eV": 0.67, "dimensions_of_bonding": 3, "is_polar": false, "nearest_neighbours_Å": {"Ir–O": 1.92, "Ba–O": 2.48}, "neighbours": {"Ba1": "6 O at 2.48 Å [BaO₆ octahedron]", "Ba2": "12 O at 3.13 Å [BaO₁₂ cuboctahedron]", "Ir": "6 O at 1.92 Å [IrO₆ octahedron]", "O": "1 Ir at 1.92 Å and 5 Ba (1 at 2.48 and 4 at 3.13 Å)"}, "shortest_distances_of_other_pairs_Å": {"Ba–Ba": 3.81, "Ba–Ir": 3.81}, "lowest_mixture_of_other_formulas": [{"formula": "Ba11Ir4O24", "space_group": "I4_1/a", "share_of_atoms": 0.78, "formation_energy_eV_per_atom": -2.172, "structure_is_by_analogy": true}, {"formula": "Ba4IrO6", "space_group": "R-3c", "share_of_atoms": 0.22, "formation_energy_eV_per_atom": -2.383, "structure_is_from": "the Materials Project"}], "energy_above_that_mixture_meV_per_atom": 39}, "structure": {"cell": {"a": 8.804}, "sites": [["Ba", "4a", 0, 0, 0], ["Ba", "8c", 0.25, 0.25, 0.25], ["Ir", "4b", 0.5, 0.5, 0.5], ["O", "24e", 0.282, 0, 0]], "relaxed_in": "r²SCAN", "before_relaxation": {"source": "a calculated one from the Open Quantum Materials Database", "space_group": "Fm-3m", "cell": {"a": 8.84}, "sites": [["Ba", "4a", 0, 0, 0], ["Ba", "8c", 0.25, 0.25, 0.25], ["Ir", "4b", 0.5, 0.5, 0.5], ["O", "24e", 0.281, 0, 0]]}}, "notes_on_the_results": {"notes": ["Through its 6 O, Ba1 shares faces with 8 Ba, and corners with 6 Ir. Through its 12 O, Ba2 shares faces with 10 Ba and 4 Ir, and corners with 12 Ba. Through its 6 O, Ir shares faces with 8 Ba, and corners with 6 Ba.", "The crystal lies 47 meV per atom above another structure of this formula, one from OQMD in space group C2/m. That structure has a formation energy of −2.226 eV per atom and 16.8 Å³ per atom, and is listed with 10 atoms in its primitive cell. On its own mesh of k-points, that structure's gap is 0.8 eV in r²SCAN (a full calculation may find another magnetic order, and a gap that differs by about 1 eV).", "Without a U, the gap in r²SCAN of a compound with moments on an open d shell can be several times too narrow."]}, "run_times": {"relaxation_and_ground_state": ["The learned potential PET-MAD, first guess at the structure, which DFT may not use (10 atoms): 10 s on 4 vCPUs (Intel Xeon).", "r²SCAN single point, 8 runs: from 7 s (10 atoms, 5×5×5 k-mesh, light settings) to 19 s (20 atoms, 64 k-points, spin-polarised, light settings) on 4 vCPUs (AMD EPYC), summing to 99 s.", "r²SCAN single point (20 atoms, 108 k-points, spin-polarised): 11 s on 16 vCPUs (AMD EPYC).", "r²SCAN relaxation (10 atoms, 5×5×5 k-mesh, spin-polarised, 5 steps): 15 s on 4 vCPUs (AMD EPYC).", "r²SCAN single point with band energies, 3 runs (20 atoms, spin-polarised): from 9 s (36 k-points, bands at 12 k-points) to 24 s (108 k-points, bands at 62 k-points) on 16 vCPUs (AMD EPYC), summing to 45 s.", "r²SCAN+SOC single point with band energies (20 atoms, 36 k-points, bands at 12 k-points): 77 s on 16 vCPUs (AMD EPYC).", "Together these used 44 vCPU-minutes."]}}